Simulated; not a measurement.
{"formula": "BeGeN2", "space_group": "I-42d", "property": "point defect", "of": {"defect": "interstitial N"}, "method": {"name": "HSE06 supercell at one k-point, with the atoms held where r²SCAN left them after a search in PBEsol, and corrected for its size", "program": "VASP 6.6.1, with our DFT code for the band gap and the permittivities, and pydefect 0.10.1 for the correction"}, "notes": ["Charges from +3 to −3 were calculated, in a supercell of 96 atoms whose images lie 9.8 Å apart. There, at one mean-value k-point, away from Γ, VASP relaxed 25 defect structures with PBEsol, and then, with r²SCAN, the best at each charge that the defect held. A relaxation stops, often at its first step in the second functional, once it is predicted to gain under 4 meV more in the first or 8 meV in the second, and that gain is counted. One that runs out of steps may have up to 50 meV left. The size correction (after Kumagai and Oba) uses a static permittivity of 8.9 to 9.5 by axis.", "Each charge's spin was chosen at a k-point that splits degenerate levels, and in PBEsol unless another came close there, so a higher one may be the true one. Only its likeliest places were calculated, so a lower one may have been missed. Only the nearest neighbours are listed, so longer bonds may be left out.", "The remaining notes are on the crystal's structure and ground state.", "The gap in r²SCAN is typically 20 to 30% too narrow, by our tests."], "caution": "Some of these results are doubtful; see the notes after them.", "values": {"host_band_gap_eV": 4.46, "stable_charges": [2, 1, 0, -1], "transition_levels": [{"charges": "+2/+1", "above_valence_band_eV": 0.46, "below_conduction_band_eV": 4.0}, {"charges": "+1/0", "above_valence_band_eV": 2.08, "below_conduction_band_eV": 2.37}, {"charges": "0/-1", "above_valence_band_eV": 2.88, "below_conduction_band_eV": 1.58}]}, "structure": {"cell": {"a": 4.177, "c": 8.429}, "sites": [["Be", "4a", 0, 0, 0], ["Ge", "4b", 0, 0, 0.5], ["N", "8d", 0.2321, 0.25, 0.125]], "relaxed_in": "r²SCAN", "starting_structure": "a calculated one from the Alexandria database"}, "ground_state": {"method": "r²SCAN", "program": "our DFT code", "energy_above_hull_meV_per_atom": 0, "magnetic_order": "none"}, "notes_on_the_results": {"notes": ["VASP then ran HSE06 on five of the defect's structures and on the perfect cell, with the atoms held. Those are the states that were stable in r²SCAN or might become so, and the hybrid hasn't tested any other charge. The valence-band top is the perfect cell's highest level, moved by r²SCAN's step from its k-point to the true top, and the gap of 4.5 eV is HSE06's by our DFT code.", "As the Fermi level rises through the gap, the defect's charge goes from +2 to +1, then 0, then −1. (+2/+1) lies 0.46 eV above the valence-band top and 4.00 eV below the conduction-band bottom. (+1/0) lies 2.08 eV above the valence-band top and 2.37 eV below the conduction-band bottom. (0/−1) lies 2.88 eV above the valence-band top and 1.58 eV below the conduction-band bottom.", "Counting from the valence-band top, the study from r²SCAN's energies, in the same gap, has (+2/+1) at 0.60 eV; (+1/0) at 2.14 eV; (0/−1) at 2.91 eV.", "At a charge of −1, it has 1 N at 1.52 Å and 1 Be at 1.55 Å, and one N atom has moved 0.8 Å away from it. At a charge of 0, with one unpaired electron and 62% of the atoms' spin on one N, it has 1 N at 1.39 Å and 1 Be at 1.55 Å. At a charge of +1, with two unpaired electrons and 74% of the atoms' spin on two N, it has 1 N at 1.26 Å. At a charge of +2, with one unpaired electron and 61% of the atoms' spin on one N, it has 1 N at 1.20 Å.", "At a charge of +3, HSE06 leaves a force of 1.9 eV/Å, net of any in the perfect cell, on an atom of a localised state that misses being stable by 0.33 eV, so that state might gain up to some tenths of an eV by relaxing.", "HSE06 often makes so wide a gap too narrow, by a few tenths of an eV or, in the widest, by over 2 eV, so levels may lie further from one edge or both than is given, and one just inside the true gap may be missed.", "Another form of this crystal is 3 meV per atom lower, so this one may be unstable to a distortion that this supercell can't hold."], "on_the_method": {"known_error": "This sort of defect wasn't checked systematically, but donors' levels deeper than 0.1 eV were 0.3 eV from measured ones on average, and anion vacancies' 0.5 eV."}}, "run_times": {"this_property": ["Our DFT code, r²SCAN single point (8 atoms, 128 k-points): 6 s on 4 vCPUs (AMD EPYC).", "Our DFT code, HSE06 single point with band energies (8 atoms, 75 k-points, bands at 1 k-point): 10 s on 16 vCPUs (AMD EPYC).", "Our DFT code, r²SCAN single point with band energies (8 atoms, 245 k-points, bands at 4 k-points): 4 s on 4 vCPUs (AMD EPYC).", "Our DFT code, r²SCAN DFPT Γ-point phonons, permittivity and Born charges with their ground state (8 atoms, 128 k-points, further k-points of its own for the field's response): 21 s on 4 vCPUs (AMD EPYC).", "pydefect, finite-size charge corrections, 33 runs: 2 to 3 s each on 4 vCPUs (AMD EPYC), summing to 76 s.", "Its runs, timed or not, include those on the perfect crystal, and the semilocal search for the defect's structures."]}}